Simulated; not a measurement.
{"formula": "Co3CrO8", "space_group": "C2/m", "property": "electric field gradients and quadrupole couplings", "method": {"name": "r²SCAN+U+rVV10 (U = 2.3 eV on Co and 1 eV on Cr)", "program": "dft", "known_error": "In our tests on 74 crystals, none a known magnet or with a U, 83 quadrupole couplings lay typically 10% from the measured ones, but small ones can be far off, and in four salts with nearly degenerate d orbitals Fe's Mössbauer splittings were mostly 1.6 to 3 times too large."}, "notes": ["The gradients are for atoms at rest. Vzz is the tensor's principal value of largest size. A coupling is the size of eQVzz/h, for the isotope's tabulated quadrupole moment Q (Stone, IAEA, INDC(NDS)-0833, 2021). A site's number counts its element's sites in the structure's order.", "The gradients are those of the magnetic state, whose order, uneven filling of the orbitals or slight distortion can give a site a gradient or an asymmetry that the structure's symmetry forbids. Where it makes a site's atoms differ, the largest is given. An NQR line leaves out the hyperfine field of that order, which would split it.", "The remaining notes are on the crystal's structure and ground state.", "In our tests on oxides, the gap in r²SCAN with a U missed measured ones by 0.5 eV on average, and was about as often too wide as too narrow.", "r²SCAN+U+rVV10 can choose the wrong magnetic order, or give one to a crystal that really has none.", "With a U, an order of the d orbitals can distort a crystal far more than it really does."], "caution": "Some of these results are doubtful; see the notes after them.", "values": {"sites": {"Co1": {"Vzz_1e21_V_per_m2": -13.4, "asymmetry": 0.58, "Vzz_axis": "at 69° to its shortest bond (to O)", "isotope": "59Co", "quadrupole_coupling_size_MHz": 136, "highest_NQR_line_MHz": 28.1}, "Co2": {"Vzz_1e21_V_per_m2": -12.1, "asymmetry": 0.97, "isotope": "59Co", "quadrupole_coupling_size_MHz": 123, "highest_NQR_line_MHz": 23.6}, "Cr": {"Vzz_1e21_V_per_m2": 9.65, "asymmetry": 0.97, "isotope": "53Cr", "quadrupole_coupling_size_MHz": 35.0, "highest_NQR_line_MHz": 20.1}, "O1": {"Vzz_1e21_V_per_m2": -3.19, "asymmetry": 0.24, "isotope": "17O", "quadrupole_coupling_size_MHz": 1.97, "highest_NQR_line_MHz": 0.586}, "O2": {"Vzz_1e21_V_per_m2": -5.14, "asymmetry": 0.36, "isotope": "17O", "quadrupole_coupling_size_MHz": 3.18, "highest_NQR_line_MHz": 0.93}, "O3": {"Vzz_1e21_V_per_m2": -5.48, "asymmetry": 0.47, "isotope": "17O", "quadrupole_coupling_size_MHz": 3.39, "highest_NQR_line_MHz": 0.979}}}, "structure": {"cell": {"a": 9.405, "b": 5.593, "c": 5.449, "beta": 122.42}, "sites": [["Co", "2a", 0, 0, 0], ["Co", "4f", 0.25, 0.25, 0.5], ["Cr", "2b", 0, 0.5, 0], ["O", "4i", 0.2352, 0, 0.2563], ["O", "4i", 0.2586, 0, 0.7323], ["O", "8j", 0.0153, 0.2477, 0.2436]], "relaxed_in": "r²SCAN+U+rVV10 (U = 2.3 eV on Co and 1 eV on Cr)", "starting_structure": "a calculated one from the Alexandria database"}, "ground_state": {"method": "r²SCAN+U+rVV10", "program": "dft", "energy_above_hull_meV_per_atom": 237, "magnetic_order": "ferrimagnetic", "kind_of_order_is_decided_in_this_method": false}, "notes_on_the_results": {"notes": ["By Löwdin's projections, Co1's d orbitals hold 7.07 electrons, and dxy + dx²−y² − (dxz + dyz)/2 − dz² is −0.37, with z along the axis of Vzz; Co2's d orbitals hold 7.06 electrons, and dxy + dx²−y² − (dxz + dyz)/2 − dz² is −0.36, with z along the axis of Vzz. These counts move charge from anions to cations, so they compare only between sites with like neighbours, and to about 0.03 electron. A positive imbalance makes Vzz more positive, but uneven p orbitals, which aren't counted, often outweigh it.", "Where the asymmetry is near 1, Vzz's sign and axis say little.", "The remaining notes are on the crystal's structure and ground state.", "The crystal's relaxation began in space group R-3m with 12 atoms in the primitive cell, and didn't keep that symmetry.", "Another structure of this formula, one from the Materials Project in space group P6_3mc, lies 46 meV per atom below the crystal.", "The magnetic order is undecided, since the lowest states are too close to rank with confidence.", "The gap depends on the order: in r²SCAN+U+rVV10 and on the same k-points, another state, with opposed spins and no net moment, has a gap that is 0.06 eV wider.", "The electrons with a U may settle in several states, and this is the lowest that a search found in this cell."]}, "run_times": {"this_property": ["r²SCAN+U+rVV10 single point with electric field gradients (12 atoms, 400 k-points, spin-polarised): 29 s on 16 vCPUs (AMD EPYC).", "r²SCAN+U+rVV10 single point (12 atoms, 400 k-points, spin-polarised): 40 s on 16 vCPUs (AMD EPYC).", "Together these used 18 vCPU-minutes."]}}